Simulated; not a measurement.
{"formula": "Na8Ga2O7", "space_group": "P2_1/c", "property": "point defect", "of": {"defect": "O vacancy", "site": ["O", "4e", 0.0446, 0.6526, 0.6073]}, "method": {"name": "r²SCAN supercell at one k-point, searched from several starting structures in PBEsol, corrected for its size, and set against HSE06's band edges", "program": "VASP 6.6.1, with our DFT code for the band edges and the permittivity, and pydefect 0.10.1 for the correction", "known_error": "Seven anion vacancies' levels were 0.6 eV from measured ones on average; formation energies were 0.5 eV off for Schottky and Frenkel pairs, nearly all in halides, and a like calculation of neutral oxygen vacancies was 0.8 eV off."}, "notes": ["The remaining notes are on the crystal's structure and ground state.", "The gap in r²SCAN is typically 20 to 30% too narrow, by our tests."], "caution": "Some of these results are doubtful; see the notes after them.", "values": {"host_band_gap_eV": 3.98, "stable_charges": [2, 1, 0], "further_charges_may_be_stable": true, "transition_levels": [{"charges": "+2/+1", "above_valence_band_eV": 1.96, "below_conduction_band_eV": 2.02}, {"charges": "+1/0", "above_valence_band_eV": 2.57, "below_conduction_band_eV": 1.41}], "formation_energy_with_fermi_level_at_valence_band_top_eV": {"+2": -3.93, "+1": -1.96, "0": 0.6}, "formation_energy_with_fermi_level_in_mid_gap_eV": 0.03, "growth_for_these_energies": {"favours_the_defect": "most", "chemical_potentials_from_elements_at_0_K_eV": {"O": -4.18}, "in_equilibrium_with": ["elemental Na", "solid NaGa (structure by analogy)"]}, "opposite_growth": {"chemical_potentials_from_elements_at_0_K_eV": {"O": -1.1}, "in_equilibrium_with": ["O₂ gas at 1000 K and 1 bar"], "adds_to_formation_energy_eV": 3.08}, "unpaired_electrons": {"+2": 0, "+1": 1, "0": 0}, "capture_of_a_carrier": {"charge_before": 2, "captures": "electron", "zero_phonon_line_eV": 2.02, "relaxation_energy_eV": 1.17, "mean_phonon_energy_meV": 32, "huang_rhys_factor": 35.9, "classical_barrier_to_nonradiative_capture_eV": 0.15, "emission_peak_if_radiative_eV": 0.85, "emission_width_at_300_K_eV": 0.61}}, "structure": {"cell": {"a": 8.611, "b": 10.914, "c": 9.969, "beta": 107.69}, "sites": [["Na", "4e", -0.0002, 0.2321, 0.1277], ["Na", "4e", 0.0687, 0.0281, 0.6434], ["Na", "4e", 0.1596, 0.5039, 0.4828], ["Na", "4e", 0.2132, 0.2502, 0.9294], ["Na", "4e", 0.2435, 0.5539, 0.7904], ["Na", "4e", 0.3824, 0.026, 0.5781], ["Na", "4e", 0.3946, 0.7402, 0.4679], ["Na", "4e", 0.4139, 0.0381, 0.8566], ["Ga", "4e", 0.1927, 0.7158, 0.154], ["Ga", "4e", 0.4068, 0.2026, 0.226], ["O", "4e", 0.0446, 0.6526, 0.6073], ["O", "4e", 0.1729, 0.616, 0.9976], ["O", "4e", 0.1784, 0.6184, 0.3013], ["O", "4e", 0.2503, 0.1757, 0.6834], ["O", "4e", 0.3979, 0.1115, 0.379], ["O", "4e", 0.394, 0.1106, 0.0675], ["O", "4e", 0.3971, 0.7021, 0.7175]], "relaxed_in": "r²SCAN", "starting_structure": "a measured one from the Crystallography Open Database"}, "ground_state": {"method": "r²SCAN", "program": "our DFT code", "energy_above_hull_meV_per_atom": 0, "magnetic_order": "none"}, "notes_on_the_results": {"notes": ["Charges from +2 to 0 were calculated, in a supercell of 68 atoms whose images lie 8.6 Å apart. There, at one mean-value k-point, away from Γ, VASP relaxed seven defect structures with PBEsol, and then, with r²SCAN, the best at each charge that the defect held. A relaxation stops, often at its first step in the second functional, once it is predicted to gain under 4 meV more in the first or 8 meV in the second, and that gain is counted. One that runs out of steps may have up to 50 meV left. The size correction (after Kumagai and Oba) uses a static permittivity of 7.4 to 9.9 by axis. Of three sites it is on the one that is lowest at a charge of +2, by 0.16 and 0.53 eV in PBEsol. Its other charges were started only there, and on another site its levels may differ. Of the seven sites that O has, only three were calculated.", "Aligned by the mean electrostatic potential, HSE06's valence-band top lies 0.76 eV below r²SCAN's, and its conduction-band bottom 0.22 eV above r²SCAN's, whose gap is 3.00 eV with the supercell's settings. Unless it is said below, a deep level stays put while those edges move, so its depth changes by that edge's shift.", "At a charge of +2, its nearest Ga (at first 1.88 Å away) moves about 0.55 Å outwards. At a charge of +1, with one unpaired electron and 63% of the atoms' spin on one Ga and two O, its nearest Ga (at first 1.88 Å away) moves about 0.15 Å outwards. At a charge of 0, its nearest Ga (at first 1.88 Å away) moves about 0.15 Å inwards.", "At a charge of +2 the defect can capture an electron from the conduction-band bottom, which frees 2.02 eV. The atoms then move, by 3.8 amu^½ Å in mass-weighted distance, and give 1.17 eV to phonons, so the emission peaks at 0.85 eV. Of that relaxation, 0.48 eV is the correction for the cell's size, mostly for the ions' polarisation beyond it. The motion and its forces are only those within the cell. By the forces that set off that motion, the phonons' mean energy is 32 meV, and so the Huang–Rhys factor is 36. That makes the band 0.46 eV wide at half its height in the cold, and 0.61 eV at 300 K. The two states' parabolas cross 0.15 eV up, which is the classical barrier to capture without light. Any error in HSE06's gap passes into these energies. Stiff modes rule the phonons' mean energy, so the Huang–Rhys factor is a lower bound. In our tests in GaN, this method's emission peaks were 0.15 to 0.9 eV too low.", "No run was made at a negative charge, since the search stops where PBEsol shows no level of the defect's own for more electrons, so such a state isn't ruled out.", "O₂ is taken as no richer than at 1000 K and 1 bar, and all else is at 0 K. With the Fermi level less than 1.96 eV above the valence-band top its energy is below zero, so it would form until it had pushed the Fermi level back.", "HSE06 often makes so wide a gap too narrow, by a few tenths of an eV or, in the widest, by over 2 eV, so levels may lie further from one edge or both than is given, and one just inside the true gap may be missed. The edges' error also passes into the formation energies of charged states, and of those with a shallow or localised carrier."]}, "run_times": {"this_property": ["Our DFT code, r²SCAN single point (68 atoms, 12 k-points): 8 s on 16 vCPUs (AMD EPYC).", "Our DFT code, HSE06 single point with band energies (68 atoms, 12 k-points, bands at 1 k-point): 4.1 min on 32 vCPUs (AMD EPYC).", "Our DFT code, r²SCAN single point with band energies (68 atoms, 24 k-points, bands at 4 k-points): 17 s on 16 vCPUs (AMD EPYC).", "Our DFT code, r²SCAN DFPT Γ-point phonons, permittivity and Born charges with their ground state (68 atoms, 12 k-points, further k-points of its own for the field's response): 6.3 min on 16 vCPUs (AMD EPYC).", "pydefect, finite-size charge corrections, 10 runs: 2 to 3 s each on 4 vCPUs (AMD EPYC), summing to 25 s.", "Its runs, timed or not, include those on the perfect crystal, and any on an element, but not those behind its hull of competing phases."]}}